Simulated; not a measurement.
{"formula": "VPtGa", "space_group": "P2_1/m", "property": "plasma frequency and Fermi velocity", "method": {"name": "r²SCAN", "program": "The DFT code and BoltzTraP2 26.3.1", "known_error": "In our tests on 28 metals, its plasma frequencies missed the measured ones by 13% in the median and were mostly too high, most of all in the magnets Fe and FeSn, at 1.7 and 2.6 times the measured."}, "notes": ["BoltzTraP2 interpolated the bands from 912 irreducible k-points. The sums over the Fermi surface are at 300 K, without spin–orbit coupling. The plasma frequency is Drude's, unscreened. All electrons are taken to have one mean free path λ, which isn't calculated. Correlations that make electrons heavier are left out.", "These are the figures of the magnetic order that is given, and can change much with that order."], "caution": "The crystal's structure or ground state is in some doubt; see the notes after the results.", "structure": {"cell": {"a": 3.805, "b": 3.595, "c": 6.52, "beta": 100.7}, "sites": [["V", "2e", 0.248, 0.25, 0.0039], ["Pt", "2e", 0.6555, 0.25, 0.6763], ["Ga", "2e", 0.8517, 0.25, 0.3182]], "relaxed_in": "r²SCAN", "starting_structure": "a calculated one from the Alexandria database"}, "values": {"plasma_frequency_eV": 4.47, "rms_fermi_velocity_1e5_m_per_s": 5.05, "resistivity_times_mean_free_path_1e-16_ohm_m2": 13.7, "lowest_plasma_frequency_eV": 3.07, "highest_plasma_frequency_eV": 5.35, "resistivity_times_mean_free_path_along_best_axis_1e-16_ohm_m2": 10.0, "resistivity_times_mean_free_path_along_worst_axis_1e-16_ohm_m2": 24.7}, "ground_state": {"method": "r²SCAN", "program": "dft", "energy_above_hull_meV_per_atom": 59, "magnetic_order": "antiferromagnetic"}, "notes_on_the_results": {"notes": ["The plasma frequency is 5.35 eV at 5° from a, 4.68 along b and 3.07 at 5° from the normal to the ab plane, with a root mean square of 4.47. On their own k-mesh, these sums have 0.44 states per eV and atom at the Fermi level.", "The resistivity times λ is 10.0 × 10⁻¹⁶ Ω m² at 5° from a, 12.6 along b and 24.7 at 5° from the normal to the ab plane, with a harmonic mean of 13.7.", "The remaining notes are on the crystal's structure and ground state.", "The crystal lies 59 meV per atom above another structure of this formula, one built by analogy with a form of MnPtGa, in space group P6_3/mmc.", "Only some starts reach its moments, and DFT often gives such a metal moments that the real one lacks, so this one's may not be real."]}, "run_times": {"this_property": ["r²SCAN single point with band energies, 6 runs (12 atoms, 528 k-points, spin-polarised): from 28 s (bands at 124 k-points) to 59 s (bands at 320 k-points) on 16 vCPUs (AMD EPYC), summing to 4.1 min.", "BoltzTraP2, band interpolation and Boltzmann transport, 3 runs (12 atoms, 16 bands): from 7 s (124 irreducible k-points) to 12 s (912 irreducible k-points) on 4 vCPUs (AMD EPYC), summing to 27 s.", "Together these used 67 vCPU-minutes."]}}